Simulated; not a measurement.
{"formula": "Bi2SnSe4", "space_group": "R-3m", "property": "electric field gradients and quadrupole couplings", "method": {"name": "r²SCAN+rVV10", "program": "dft", "known_error": "In our tests on 74 crystals, 83 quadrupole couplings of various elements lay typically 10% from the measured ones, and within 25% four times in five, though small ones can be far off."}, "notes": ["The gradients are for atoms at rest. Vzz is the tensor's principal value of largest size. A coupling is the size of eQVzz/h, for the isotope's tabulated quadrupole moment Q (Stone, IAEA, INDC(NDS)-0833, 2021, and for Bi arXiv:2503.19488). A site's number counts its element's sites in the structure's order. The gradients are calculated with harder PAW data than usual, which can change the gradients at elements other than Bi by about a tenth.", "Spin–orbit coupling is left out, which can move the gradients at and beside Bi and Sn. In our tests it moved some heavy elements' by next to nothing, and Bi's in Bi₂Se₃ by over half.", "The remaining notes are on the crystal's structure and ground state.", "The ground state's two gaps alone don't show whether spin–orbit coupling has inverted the bands.", "Without spin–orbit coupling, the gap in r²SCAN+rVV10 of a compound of Pb, Bi or Po can be far wider than the real one, as it is in PbTe and Bi₂Te₃.", "With spin–orbit coupling a gap in r²SCAN+rVV10 is usually too narrow, unless the bands are inverted, so it needn't be nearer the real one than the gap without."], "values": {"sites": {"Bi": {"Vzz_1e21_V_per_m2": -0.31, "asymmetry": 0.0, "Vzz_axis": "along c", "isotope": "209Bi", "quadrupole_coupling_size_MHz": 3.13, "highest_NQR_line_MHz": 0.522}, "Sn": {"Vzz_1e21_V_per_m2": 0.0}, "Se1": {"Vzz_1e21_V_per_m2": -4.53, "asymmetry": 0.0}, "Se2": {"Vzz_1e21_V_per_m2": 5.11, "asymmetry": 0.0}}}, "structure": {"cell": {"a": 4.168, "c": 39.7}, "sites": [["Bi", "6c", 0, 0, 0.4265], ["Sn", "3a", 0, 0, 0], ["Se", "6c", 0, 0, 0.1318], ["Se", "6c", 0, 0, 0.2892]], "relaxed_in": "r²SCAN+rVV10", "starting_structure": "a calculated one, made by putting other elements into a structure from the Materials Project or the Crystallography Open Database and relaxing it with the learned potential PET-OMat"}, "ground_state": {"method": "r²SCAN+rVV10", "program": "dft", "energy_above_hull_meV_per_atom": 10, "magnetic_order": "none"}, "notes_on_the_results": {"notes": ["By Löwdin's projections, Bi's p orbital along the axis of Vzz holds 0.78 electrons, and the two across it 0.79 each on average. These counts move charge from anions to cations, so they compare only between sites with like neighbours, and to about 0.03 electron. In our tests an imbalance of under 0.2 electron followed the gradient poorly.", "At Sn, Vzz is under 0.005 in size, and is counted as zero."]}, "run_times": {"this_property": ["r²SCAN+rVV10 single point with electric field gradients (7 atoms, 196 k-points, 800 eV cutoff): 45 s on 4 vCPUs (AMD EPYC).", "r²SCAN+rVV10 single point (7 atoms, 196 k-points): 17 s on 4 vCPUs (AMD EPYC).", "Together these used 4.1 vCPU-minutes."]}}